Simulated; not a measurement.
{"material": "WSi₂ on ZnS(110)", "family": "semiconductors under one contact", "design": {"semiconductor": "ZnS", "face": "(110)", "contact": "WSi2"}, "name": "WSi₂ on ZnS(110)", "semiconductor": "ZnS", "semiconductor_face": "(110)", "contact": "WSi2", "contact_structure": "MoSi₂ type", "contact_space_group": "I4/mmm", "spin": "none, so any magnetic order is left out", "terminating_element": null, "segregated_element": null, "method": "Periodic cells of alternating semiconductor and contact, each with two interfaces and its own orientation of the contact, which takes the strain. The learned potential PET-MAD chose each cell's endings and arrangement. Our DFT code then relaxed all but the semiconductor's middle in r²SCAN (PAW, 480 eV). A barrier joins r²SCAN's Fermi level to the bulk's HSE06 band edges through the electrostatic potential in that middle, with spin–orbit coupling in the valence edge. It and the interface energy are means of the cell's two interfaces. The interface energy is against the bulk semiconductor and the strained contact, whose strain energy is the learned potential's, at the chemical potentials given, which are in the middle of any range that is left free, and against the pure element for any added atoms. That with no reservoir has each cell at the potentials that favour it least, of those that the two crystals allow. A relaxation has settled once its forces are under 0.12 eV/Å and the next step promises under 0.03 eV, or once they are under 0.35 eV/Å and two steps have gained under 0.03 eV.", "check_against_measurements": {"summary": "The calculated electron barriers were compared with 84 published values, for cleanly laid metals and a few silicides on 16 semiconductors, and their difference between two semiconductors under one contact was 0.42 eV off (root mean square), or 0.38 eV without two partly finished cases. Diamond, SiC, GaN and ZnO were then set aside, as their barriers had been 0.6 to 1.2 eV off in separate checks of changing the contact, and on the other eleven it was 0.30 eV off, against 0.58 eV for predicting none, with barriers that were 0.16 eV too low on average, and nearly 0.4 eV on ZnS, ZnTe and CdTe. The difference between two contacts on one III–V crystal was worse than predicting none, and so was that between two nitrides or other such compounds on Si or Ge. On Ge, counting a later comparison, six of the seven contacts that were calculated under 0.35 eV measure 0.49 to 0.60. The ordered alloys, InAs, GaSb, AlSb, AlP, BP, BAs, BeTe, CdSe, the polar faces of CdS, compound contacts on any of these but Si and Ge, hole barriers, interface energies and the effect of changing the face are unchecked.", "properties": {"electron barrier": {"bar": "missed, with an error in a change of 0.42 eV, against a bar of 0.40 and 1.50 for predicting no change, once two partly finished cases are counted", "least_change_taken_as_resolved": "0.45 eV"}}, "failed": {"a barrier's change between two contacts on one III–V crystal": "an error in a change of 0.22 eV, against a bar of 0.40 and 0.17 for predicting no change", "a barrier's change between two nitrides or other such compounds on Si or Ge": "an error in a change of 0.36 eV, against a bar of 0.40 and 0.26 for predicting no change"}}, "notes": ["every interface is clean and at 0 K; the search lets the outer 3 to 4 Å of each crystal mix, which for a reactive metal can take up most or all of the contact, as that may be only 11 Å thick", "the search is short and can miss the lowest arrangement, and the barriers have no image lowering or band bending", "the k-mesh is shifted to leave out the zone's centre, so states at a band's very edge aren't sampled; a negative barrier means that the Fermi level lies in the band, and its size is rough", "VASP supplied the band edges' small steps from the k-mesh to the true extrema, and the spin–orbit shift"], "caution": "Some of these results are doubtful; see the notes after them.", "electron_barrier_eV": 1.47, "hole_barrier_eV": 1.88, "hse06_band_gap_eV": 3.36, "interface_energy_J_per_m2": 1.93, "interface_energy_with_no_reservoir_J_per_m2": 2.45, "values_are": "means over the cells", "cells_without_a_result": 0, "barrier_standard_error_eV": 0.14, "barrier_standard_error_is": "from the difference between a cell's two interfaces", "chemical_potentials_against_the_elements_eV": {"Zn": -0.98, "S": -0.98, "W": -0.47, "Si": -0.23}, "cells": [{"contact_face": "(001)", "contact_strains_percent": [2.7, -3.1], "area_angstrom2": 61.6, "formula": "S44Si48W24Zn41", "electron_barrier_eV": 1.4, "hole_barrier_eV": 1.96, "interface_energy_J_per_m2": 2.1, "rough_electron_barriers_at_the_semiconductors_upper_and_lower_faces_from_the_field_in_its_middle_eV": [0.98, 1.82], "k_mesh": [4, 4, 1], "largest_force_eV_per_angstrom": 0.119, "relaxation_settled": true, "thickest_mixed_layer_angstrom": 0.0, "contact_atoms": 72, "contact_atoms_over_3.6_angstrom_from_the_semiconductors": 54, "structure_from_the_learned_potential": {"lattice_angstrom": [[3.81, 5.388, 0.0], [-7.62, 5.388, 0.0], [3.379, -3.252, 43.679]], "species": ["Si", "Si", "Si", "Si", "Si", "Si", "W", "W", "W", "W", "W", "W", "Si", "Si", "Si", "Si", "Si", "Si", "S", "S", "S", "S", "Zn", "Zn", "S", "Zn", "Zn", "S", "Zn", "S", "S", "S", "S", "Zn", "Zn", "Zn", "Zn", "Zn", "Zn", "S", "S", "S", "S", "S", "S", "Zn", "Zn", "Zn", "S", "S", "S", "Zn", "Zn", "Zn", "S", "S", "S", "Zn", "Zn", "Zn", "S", "S", "S", "Zn", "Zn", "Zn", "S", "S", "S", "Zn", "Zn", "Zn", "S", "S", "S", "Zn", "Zn", "Zn", "S", "S", "S", "Zn", "Zn", "Zn", "S", "S", "S", "Zn", "Zn", "Zn", "Zn", "Zn", "S", "S", "S", "Zn", "S", "Zn", "S", "S", "Zn", "Zn", "S", "Si", "Si", "Si", "Si", "Si", "Si", "W", "W", "W", "W", "W", "W", "Si", "Si", "Si", "Si", "Si", "Si", "Si", "Si", "Si", "Si", "Si", "Si", "W", "W", "W", "W", "W", "W", "Si", "Si", "Si", "Si", "Si", "Si", "Si", "Si", "Si", "Si", "Si", "Si", "W", "W", "W", "W", "W", "W", "Si", "Si", "Si", "Si", "Si", "Si"], "cartesian_positions_angstrom": [[-2.818, 5.774, -18.172], [1.63, 6.68, -18.158], [-5.366, 7.551, -18.145], [-3.446, 10.259, -18.125], [-0.285, 3.96, -18.121], [-0.919, 8.455, -18.07], [0.025, 1.73, -16.924], [-0.563, 6.201, -16.916], [1.938, 4.414, -16.898], [-5.04, 5.324, -16.883], [-3.181, 8.008, -16.876], [-2.498, 3.537, -16.859], [-2.771, 5.83, -15.668], [1.642, 6.677, -15.581], [-3.462, 10.211, -15.556], [-5.462, 7.572, -15.504], [-0.221, 3.958, -15.464], [-1.397, 7.734, -15.111], [-3.986, 4.161, -14.868], [-5.585, 6.986, -13.381], [1.806, 6.552, -13.347], [-1.905, 6.653, -13.291], [-0.084, 5.065, -13.307], [-7.422, 5.504, -13.294], [-3.827, 4.094, -11.528], [-5.643, 8.224, -11.424], [-2.047, 2.717, -11.401], [-3.728, 9.531, -11.428], [-1.844, 8.152, -11.339], [-0.057, 3.949, -11.323], [-5.666, 6.784, -9.561], [1.883, 6.701, -9.54], [-1.929, 6.719, -9.519], [-3.822, 5.324, -9.597], [-3.765, 10.842, -9.507], [-0.034, 5.377, -9.484], [-1.924, 2.68, -7.636], [-5.694, 8.095, -7.635], [-1.906, 8.08, -7.623], [-3.795, 9.456, -7.623], [-3.815, 4.041, -7.627], [-0.008, 4.02, -7.595], [-1.908, 6.736, -5.711], [-5.707, 6.745, -5.72], [-1.909, 1.345, -5.713], [-3.81, 5.385, -5.725], [-7.614, 5.4, -5.713], [-0.005, 5.389, -5.713], [-3.81, 4.041, -3.81], [-3.81, 9.429, -3.81], [0.0, 4.041, -3.81], [-1.905, 8.082, -3.81], [-5.715, 8.082, -3.81], [-1.905, 2.694, -3.81], [-1.905, 6.735, -1.905], [-5.715, 6.735, -1.905], [-1.905, 1.347, -1.905], [-3.81, 5.388, -1.905], [-3.81, 10.776, -1.905], [0.0, 5.388, -1.905], [-3.81, 4.041, 0.0], [-3.81, 9.429, 0.0], [0.0, 4.041, 0.0], [-1.905, 8.082, 0.0], [-5.715, 8.082, 0.0], [-1.905, 2.694, 0.0], [-1.905, 6.735, 1.905], [-5.715, 6.735, 1.905], [-1.905, 1.347, 1.905], [-3.81, 5.388, 1.905], [-7.62, 5.388, 1.905], [0.0, 5.388, 1.905], [-3.81, 4.041, 3.81], [-3.81, 9.429, 3.81], [0.0, 4.041, 3.81], [-1.905, 8.082, 3.81], [-5.715, 8.082, 3.81], [-1.905, 2.694, 3.81], [-1.915, 6.706, 5.712], [-5.706, 6.728, 5.711], [-1.903, 1.366, 5.736], [-3.818, 5.352, 5.735], [-7.62, 5.402, 5.682], [0.01, 5.385, 5.715], [-3.795, 9.437, 7.587], [0.03, 4.068, 7.666], [-3.852, 4.001, 7.677], [-5.697, 8.1, 7.575], [-1.893, 2.736, 7.622], [-1.934, 8.023, 7.62], [-3.786, 10.865, 9.407], [0.056, 5.471, 9.546], [-1.964, 6.597, 9.483], [-5.681, 6.762, 9.499], [1.954, 6.816, 9.554], [-3.878, 5.274, 9.641], [-3.709, 9.378, 11.209], [1.892, 2.809, 11.296], [-3.96, 3.781, 11.544], [0.072, 4.217, 11.557], [-1.817, 2.656, 11.54], [-1.994, 7.627, 11.543], [-6.089, 6.606, 13.151], [-3.548, 10.188, 13.275], [-2.264, 6.563, 13.7], [-1.667, 2.021, 13.792], [0.181, 4.743, 13.822], [-4.163, 3.869, 13.841], [-4.812, 8.367, 13.994], [-4.518, 6.109, 15.1], [-0.08, 6.998, 15.13], [0.554, 2.501, 15.129], [2.417, 5.209, 15.136], [-2.574, 8.788, 15.144], [-1.982, 4.32, 15.151], [-6.747, 5.642, 16.315], [-2.298, 6.548, 16.364], [-1.664, 2.064, 16.371], [-4.195, 3.865, 16.398], [0.236, 4.748, 16.406], [-4.831, 8.356, 16.434], [-1.979, 4.314, 17.703], [0.548, 2.506, 17.698], [-4.516, 6.1, 17.693], [-0.076, 7.005, 17.7], [2.468, 5.22, 17.706], [-2.606, 8.805, 17.702], [-4.202, 3.865, 19.01], [-1.665, 2.067, 19.015], [-6.744, 5.66, 18.992], [-2.298, 6.558, 19.015], [0.242, 4.762, 19.019], [-4.841, 8.353, 19.007], [-1.978, 4.313, 20.294], [0.559, 2.515, 20.292], [-4.519, 6.109, 20.292], [-0.075, 7.007, 20.295], [2.467, 5.211, 20.299], [-2.614, 8.803, 20.289], [-4.2, 3.864, 21.627], [-1.662, 2.067, 21.631], [-6.742, 5.66, 21.623], [-2.296, 6.558, 21.625], [0.245, 4.762, 21.632], [-4.837, 8.355, 21.632], [-2.615, 8.806, 22.904], [-0.078, 7.006, 22.908], [2.464, 5.213, 22.929], [-4.523, 6.11, 22.9], [-1.981, 4.314, 22.905], [0.556, 2.515, 22.917], [-4.2, 3.866, 24.215], [-1.672, 2.062, 24.227], [-6.74, 5.656, 24.226], [-2.299, 6.556, 24.22], [0.244, 4.769, 24.224], [-4.831, 8.355, 24.218]]}, "structure_relaxed_in_r2scan": {"lattice_angstrom": [[3.81, 5.388, 0.0], [-7.62, 5.388, 0.0], [3.38, -3.26, 43.683]], "species": ["Si", "Si", "Si", "Si", "Si", "Si", "W", "W", "W", "W", "W", "W", "Si", "Si", "Si", "Si", "Si", "Si", "S", "S", "S", "S", "Zn", "Zn", "S", "Zn", "Zn", "S", "Zn", "S", "S", "S", "S", "Zn", "Zn", "Zn", "Zn", "Zn", "Zn", "S", "S", "S", "S", "S", "S", "Zn", "Zn", "Zn", "S", "S", "S", "Zn", "Zn", "Zn", "S", "S", "S", "Zn", "Zn", "Zn", "S", "S", "S", "Zn", "Zn", "Zn", "S", "S", "S", "Zn", "Zn", "Zn", "S", "S", "S", "Zn", "Zn", "Zn", "S", "S", "S", "Zn", "Zn", "Zn", "S", "S", "S", "Zn", "Zn", "Zn", "Zn", "Zn", "S", "S", "S", "Zn", "S", "Zn", "S", "S", "Zn", "Zn", "S", "Si", "Si", "Si", "Si", "Si", "Si", "W", "W", "W", "W", "W", "W", "Si", "Si", "Si", "Si", "Si", "Si", "Si", "Si", "Si", "Si", "Si", "Si", "W", "W", "W", "W", "W", "W", "Si", "Si", "Si", "Si", "Si", "Si", "Si", "Si", "Si", "Si", "Si", "Si", "W", "W", "W", "W", "W", "W", "Si", "Si", "Si", "Si", "Si", "Si"], "cartesian_positions_angstrom": [[-2.812, 5.787, -18.178], [1.641, 6.679, -18.168], [-5.377, 7.568, -18.147], [-3.454, 10.277, -18.122], [-0.278, 3.975, -18.126], [-0.926, 8.457, -18.072], [0.027, 1.743, -16.912], [-0.552, 6.214, -16.9], [1.935, 4.418, -16.905], [-5.045, 5.343, -16.886], [-3.192, 8.016, -16.848], [-2.481, 3.532, -16.863], [-2.745, 5.838, -15.702], [1.652, 6.658, -15.578], [-3.459, 10.212, -15.535], [-5.479, 7.591, -15.492], [-0.182, 3.959, -15.455], [-1.439, 7.702, -15.086], [-3.972, 4.162, -14.925], [-5.576, 7.003, -13.38], [1.796, 6.541, -13.351], [-1.906, 6.614, -13.27], [-0.094, 5.02, -13.294], [-7.412, 5.503, -13.29], [-3.832, 4.081, -11.543], [-5.647, 8.225, -11.422], [-2.048, 2.702, -11.409], [-3.732, 9.535, -11.414], [-1.858, 8.148, -11.336], [-0.062, 3.938, -11.295], [-5.664, 6.782, -9.559], [1.878, 6.7, -9.531], [-1.935, 6.715, -9.511], [-3.825, 5.319, -9.613], [-3.767, 10.847, -9.503], [-0.036, 5.38, -9.475], [-1.926, 2.683, -7.637], [-5.693, 8.093, -7.637], [-1.91, 8.08, -7.624], [-3.797, 9.456, -7.62], [-3.818, 4.04, -7.633], [-0.008, 4.017, -7.589], [-1.91, 6.735, -5.709], [-5.707, 6.744, -5.718], [-1.91, 1.346, -5.711], [-3.812, 5.382, -5.733], [-7.615, 5.4, -5.716], [-0.005, 5.389, -5.716], [-3.81, 4.041, -3.81], [-3.81, 9.429, -3.81], [0.0, 4.041, -3.81], [-1.905, 8.082, -3.81], [-5.715, 8.082, -3.81], [-1.905, 2.694, -3.81], [-1.905, 6.735, -1.905], [-5.715, 6.735, -1.905], [-1.905, 1.347, -1.905], [-3.81, 5.388, -1.905], [-3.81, 10.776, -1.905], [0.0, 5.388, -1.905], [-3.81, 4.041, 0.0], [-3.81, 9.429, 0.0], [0.0, 4.041, 0.0], [-1.905, 8.082, 0.0], [-5.715, 8.082, 0.0], [-1.905, 2.694, 0.0], [-1.905, 6.735, 1.905], [-5.715, 6.735, 1.905], [-1.905, 1.347, 1.905], [-3.81, 5.388, 1.905], [-7.62, 5.388, 1.905], [0.0, 5.388, 1.905], [-3.81, 4.041, 3.81], [-3.81, 9.429, 3.81], [0.0, 4.041, 3.81], [-1.905, 8.082, 3.81], [-5.715, 8.082, 3.81], [-1.905, 2.694, 3.81], [-1.913, 6.709, 5.708], [-5.701, 6.741, 5.714], [-1.899, 1.372, 5.731], [-3.819, 5.358, 5.739], [-7.615, 5.413, 5.677], [0.014, 5.391, 5.717], [-3.78, 9.459, 7.573], [0.042, 4.07, 7.655], [-3.85, 4.006, 7.67], [-5.675, 8.114, 7.586], [-1.889, 2.749, 7.619], [-1.932, 8.033, 7.619], [-3.758, 10.918, 9.38], [0.071, 5.468, 9.54], [-1.951, 6.585, 9.458], [-5.651, 6.801, 9.515], [1.959, 6.83, 9.544], [-3.88, 5.275, 9.643], [-3.636, 9.409, 11.12], [1.976, 2.852, 11.354], [-3.952, 3.773, 11.547], [0.099, 4.217, 11.547], [-1.806, 2.654, 11.543], [-2.001, 7.58, 11.536], [-6.096, 6.602, 13.181], [-3.601, 10.124, 13.225], [-2.266, 6.556, 13.695], [-1.673, 2.005, 13.795], [0.15, 4.73, 13.821], [-4.175, 3.842, 13.837], [-4.81, 8.366, 13.968], [-4.515, 6.096, 15.084], [-0.104, 6.973, 15.12], [0.543, 2.507, 15.121], [2.413, 5.214, 15.13], [-2.58, 8.786, 15.132], [-2.002, 4.316, 15.158], [-6.758, 5.633, 16.317], [-2.311, 6.551, 16.369], [-1.676, 2.064, 16.376], [-4.207, 3.852, 16.408], [0.224, 4.747, 16.406], [-4.831, 8.362, 16.414], [-1.986, 4.314, 17.71], [0.545, 2.5, 17.707], [-4.533, 6.1, 17.702], [-0.085, 6.995, 17.708], [2.462, 5.217, 17.716], [-2.613, 8.808, 17.716], [-4.206, 3.86, 19.012], [-1.674, 2.064, 19.016], [-6.749, 5.656, 18.995], [-2.303, 6.555, 19.008], [0.238, 4.758, 19.016], [-4.847, 8.344, 19.007], [-1.984, 4.31, 20.293], [0.553, 2.509, 20.291], [-4.525, 6.104, 20.29], [-0.081, 7.003, 20.295], [2.458, 5.211, 20.295], [-2.619, 8.798, 20.287], [-4.204, 3.863, 21.631], [-1.668, 2.066, 21.635], [-6.745, 5.658, 21.63], [-2.303, 6.553, 21.63], [0.237, 4.759, 21.637], [-4.845, 8.35, 21.634], [-2.618, 8.8, 22.909], [-0.084, 7.002, 22.923], [2.461, 5.211, 22.931], [-4.525, 6.107, 22.916], [-1.983, 4.312, 22.917], [0.553, 2.508, 22.92], [-4.203, 3.863, 24.209], [-1.674, 2.055, 24.22], [-6.752, 5.65, 24.219], [-2.302, 6.552, 24.214], [0.242, 4.764, 24.219], [-4.837, 8.364, 24.208]]}}, {"contact_face": "(101)", "contact_strains_percent": [3.6, -2.6], "area_angstrom2": 82.1, "formula": "S56Si60W30Zn50", "electron_barrier_eV": 1.55, "hole_barrier_eV": 1.81, "interface_energy_J_per_m2": 1.82, "rough_electron_barriers_at_the_semiconductors_upper_and_lower_faces_from_the_field_in_its_middle_eV": [1.38, 1.71], "k_mesh": [4, 2, 1], "largest_force_eV_per_angstrom": 0.112, "relaxation_settled": true, "thickest_mixed_layer_angstrom": 0.1, "contact_atoms": 90, "contact_atoms_over_3.6_angstrom_from_the_semiconductors": 63, "structure_from_the_learned_potential": {"lattice_angstrom": [[3.81, 5.388, 0.0], [-11.43, 5.388, 0.0], [-2.991, 0.922, 41.265]], "species": ["Si", "Si", "Si", "Si", "Si", "Si", "Si", "Si", "Si", "Si", "Si", "Si", "W", "W", "W", "W", "W", "W", "Si", "Si", "Si", "Si", "Si", "S", "Si", "S", "S", "S", "S", "S", "S", "Zn", "S", "Zn", "Zn", "Zn", "Zn", "Zn", "Zn", "Zn", "S", "S", "S", "S", "S", "S", "S", "S", "Zn", "Zn", "Zn", "Zn", "S", "S", "S", "S", "Zn", "Zn", "Zn", "Zn", "S", "S", "S", "S", "Zn", "Zn", "Zn", "Zn", "S", "S", "S", "S", "Zn", "Zn", "Zn", "Zn", "S", "S", "S", "S", "Zn", "Zn", "Zn", "Zn", "S", "S", "S", "S", "Zn", "Zn", "Zn", "Zn", "S", "S", "S", "S", "Zn", "Zn", "Zn", "Zn", "S", "S", "S", "S", "Zn", "Zn", "Zn", "Zn", "Zn", "Zn", "Zn", "S", "S", "Zn", "S", "S", "Zn", "Zn", "Zn", "S", "S", "S", "Zn", "S", "Zn", "Zn", "S", "S", "S", "S", "Si", "Si", "Si", "Si", "Si", "Si", "W", "W", "W", "W", "W", "W", "Si", "Si", "Si", "Si", "Si", "Si", "Si", "Si", "Si", "Si", "Si", "Si", "W", "W", "W", "W", "W", "W", "Si", "Si", "Si", "Si", "Si", "Si", "Si", "Si", "Si", "Si", "Si", "Si", "W", "W", "W", "W", "W", "W", "Si", "Si", "Si", "Si", "Si", "Si", "Si", "Si", "Si", "Si", "Si", "Si", "W", "W", "W", "W", "W", "W"], "cartesian_positions_angstrom": [[-2.107, 5.761, -15.577], [2.3, 4.848, -15.571], [0.444, 2.166, -15.57], [-4.674, 9.358, -15.56], [-6.586, 6.658, -15.55], [-4.019, 3.047, -15.538], [-4.111, 7.038, -14.642], [-6.061, 4.367, -14.612], [-1.612, 3.423, -14.572], [-10.467, 5.223, -14.573], [-8.563, 7.945, -14.552], [0.38, 6.191, -14.461], [-0.984, 1.137, -13.724], [-3.631, 4.755, -13.706], [-1.688, 7.465, -13.685], [-8.059, 5.632, -13.692], [0.815, 3.806, -13.634], [-6.105, 8.32, -13.604], [-1.34, 5.191, -12.848], [-3.733, 8.606, -12.726], [-8.315, 9.69, -12.726], [-10.073, 6.889, -12.724], [-5.604, 6.027, -12.717], [-3.985, 3.156, -11.898], [-1.964, 2.189, -11.74], [-7.143, 4.947, -11.468], [-0.389, 3.933, -11.344], [-7.04, 8.893, -11.28], [-9.585, 6.874, -9.74], [-1.884, 1.22, -9.696], [-1.941, 6.803, -9.587], [-7.363, 10.654, -9.599], [-5.601, 6.862, -9.442], [-0.135, 5.463, -9.412], [-7.613, 5.764, -9.28], [-3.781, 5.671, -9.032], [-9.55, 8.054, -7.73], [-1.945, 8.079, -7.675], [-1.878, 2.633, -7.694], [-5.67, 8.156, -7.577], [-7.639, 9.428, -7.649], [-7.6, 4.141, -7.614], [-0.015, 4.022, -7.622], [-3.785, 3.948, -7.58], [-5.688, 6.754, -5.696], [-1.914, 6.747, -5.725], [-9.531, 6.761, -5.757], [-1.908, 1.333, -5.755], [-7.607, 5.426, -5.687], [-3.798, 5.378, -5.696], [0.009, -0.007, -5.729], [-0.022, 5.384, -5.711], [-7.62, 4.041, -3.81], [-3.81, 4.041, -3.81], [-7.62, 9.429, -3.81], [0.0, 4.041, -3.81], [-5.715, 8.082, -3.81], [-5.715, 2.694, -3.81], [-9.525, 8.082, -3.81], [-1.905, 2.694, -3.81], [-5.715, 6.735, -1.905], [-1.905, 6.735, -1.905], [-9.525, 6.735, -1.905], [-1.905, 1.347, -1.905], [-7.62, 5.388, -1.905], [-3.81, 5.388, -1.905], [0.0, 0.0, -1.905], [0.0, 5.388, -1.905], [-7.62, 4.041, 0.0], [-3.81, 4.041, 0.0], [-7.62, 9.429, 0.0], [0.0, 4.041, 0.0], [-5.715, 8.082, 0.0], [-5.715, 2.694, 0.0], [-9.525, 8.082, 0.0], [-1.905, 2.694, 0.0], [-5.715, 6.735, 1.905], [-1.905, 6.735, 1.905], [-9.525, 6.735, 1.905], [-1.905, 1.347, 1.905], [-7.62, 5.388, 1.905], [-3.81, 5.388, 1.905], [0.0, 0.0, 1.905], [0.0, 5.388, 1.905], [-7.62, 4.041, 3.81], [-3.81, 4.041, 3.81], [-7.62, 9.429, 3.81], [0.0, 4.041, 3.81], [-5.715, 8.082, 3.81], [-5.715, 2.694, 3.81], [1.905, 2.694, 3.81], [-1.905, 2.694, 3.81], [-5.713, 6.734, 5.727], [-1.916, 6.729, 5.715], [-9.519, 6.744, 5.728], [-1.906, 1.334, 5.701], [-7.618, 5.388, 5.708], [-3.816, 5.373, 5.722], [0.011, 0.004, 5.7], [-0.009, 5.386, 5.709], [-0.008, 4.039, 7.617], [-7.596, 9.439, 7.613], [-3.823, 4.016, 7.631], [-7.628, 4.055, 7.631], [-1.91, 2.68, 7.594], [-9.519, 8.105, 7.624], [-1.923, 8.066, 7.626], [-5.703, 8.068, 7.64], [-7.557, 10.82, 9.479], [-7.63, 5.43, 9.514], [-0.036, 5.365, 9.548], [-1.959, 6.679, 9.508], [-1.9, 1.305, 9.5], [-3.85, 5.278, 9.61], [-5.704, 6.716, 9.563], [-9.502, 6.82, 9.592], [-1.913, 2.96, 11.065], [-1.832, 8.09, 11.307], [1.843, 3.006, 11.337], [-7.604, 4.0, 11.368], [-7.511, 9.454, 11.377], [-0.087, 4.189, 11.518], [-5.651, 8.017, 11.489], [-3.825, 4.026, 11.556], [-7.428, 10.796, 13.224], [-7.301, 4.872, 13.441], [-5.646, 6.622, 13.436], [1.859, 6.306, 13.5], [-9.832, 7.368, 13.499], [-2.305, 6.973, 13.548], [-3.933, 5.93, 14.742], [-1.519, 2.574, 14.935], [-5.859, 3.341, 14.963], [0.426, 5.122, 14.957], [-6.446, 9.597, 15.026], [-8.401, 6.819, 15.043], [0.886, 2.823, 15.806], [-6.062, 7.308, 15.854], [2.852, 5.535, 15.873], [-3.527, 3.762, 15.913], [-1.54, 6.416, 15.917], [-7.942, 4.594, 15.945], [-3.603, 7.664, 16.752], [-8.052, 8.624, 16.771], [0.846, 6.827, 16.784], [-9.977, 5.902, 16.827], [-5.495, 5.027, 16.85], [-1.066, 4.129, 16.872], [1.401, 4.511, 17.755], [-0.529, 1.798, 17.76], [-3.041, 5.419, 17.771], [-4.961, 2.702, 17.785], [-7.499, 6.298, 17.792], [-5.598, 8.978, 17.8], [-2.521, 3.09, 18.808], [-7.607, 10.27, 18.814], [-6.97, 3.982, 18.822], [-0.609, 5.782, 18.824], [-9.518, 7.586, 18.781], [-5.068, 6.686, 18.796], [-4.533, 4.37, 19.773], [1.816, 6.166, 19.772], [-8.984, 5.269, 19.777], [-2.627, 7.063, 19.772], [-0.09, 3.47, 19.771], [-7.08, 7.963, 19.776], [-6.518, 5.654, 20.75], [-3.973, 2.069, 20.758], [0.468, 1.166, 20.749], [-4.609, 8.351, 20.754], [-2.069, 4.762, 20.754], [2.373, 3.861, 20.748], [-1.543, 2.45, 21.733], [-6.624, 9.628, 21.744], [-5.987, 3.345, 21.743], [0.364, 5.139, 21.744], [-8.531, 6.939, 21.735], [-4.083, 6.039, 21.744], [-3.55, 3.728, 22.744], [2.798, 5.524, 22.73], [-7.996, 4.623, 22.732], [-1.645, 6.422, 22.741], [0.892, 2.828, 22.732], [-6.09, 7.316, 22.734], [-5.536, 5.009, 23.717], [0.822, 6.807, 23.711], [-9.982, 5.915, 23.708], [-3.617, 7.712, 23.724], [-1.087, 4.118, 23.71], [-8.075, 8.606, 23.709], [-0.562, 1.813, 24.648], [-5.646, 8.991, 24.671], [-5.003, 2.703, 24.665], [1.347, 4.491, 24.689], [-7.553, 6.295, 24.666], [-3.098, 5.398, 24.699]]}, "structure_relaxed_in_r2scan": {"lattice_angstrom": [[3.81, 5.388, 0.0], [-11.43, 5.388, 0.0], [-3.003, 0.941, 41.272]], "species": ["Si", "Si", "Si", "Si", "Si", "Si", "Si", "Si", "Si", "Si", "Si", "Si", "W", "W", "W", "W", "W", "W", "Si", "Si", "Si", "Si", "Si", "S", "Si", "S", "S", "S", "S", "S", "S", "Zn", "S", "Zn", "Zn", "Zn", "Zn", "Zn", "Zn", "Zn", "S", "S", "S", "S", "S", "S", "S", "S", "Zn", "Zn", "Zn", "Zn", "S", "S", "S", "S", "Zn", "Zn", "Zn", "Zn", "S", "S", "S", "S", "Zn", "Zn", "Zn", "Zn", "S", "S", "S", "S", "Zn", "Zn", "Zn", "Zn", "S", "S", "S", "S", "Zn", "Zn", "Zn", "Zn", "S", "S", "S", "S", "Zn", "Zn", "Zn", "Zn", "S", "S", "S", "S", "Zn", "Zn", "Zn", "Zn", "S", "S", "S", "S", "Zn", "Zn", "Zn", "Zn", "Zn", "Zn", "Zn", "S", "S", "Zn", "S", "S", "Zn", "Zn", "Zn", "S", "S", "S", "Zn", "S", "Zn", "Zn", "S", "S", "S", "S", "Si", "Si", "Si", "Si", "Si", "Si", "W", "W", "W", "W", "W", "W", "Si", "Si", "Si", "Si", "Si", "Si", "Si", "Si", "Si", "Si", "Si", "Si", "W", "W", "W", "W", "W", "W", "Si", "Si", "Si", "Si", "Si", "Si", "Si", "Si", "Si", "Si", "Si", "Si", "W", "W", "W", "W", "W", "W", "Si", "Si", "Si", "Si", "Si", "Si", "Si", "Si", "Si", "Si", "Si", "Si", "W", "W", "W", "W", "W", "W"], "cartesian_positions_angstrom": [[-2.082, 5.748, -15.563], [2.325, 4.842, -15.571], [0.456, 2.158, -15.576], [-4.657, 9.349, -15.569], [-6.574, 6.649, -15.564], [-3.988, 3.04, -15.532], [-4.11, 7.026, -14.656], [-6.044, 4.358, -14.614], [-1.595, 3.416, -14.567], [-10.462, 5.211, -14.57], [-8.54, 7.948, -14.555], [0.391, 6.18, -14.502], [-0.984, 1.152, -13.73], [-3.618, 4.749, -13.711], [-1.682, 7.464, -13.686], [-8.057, 5.638, -13.7], [0.841, 3.8, -13.668], [-6.101, 8.325, -13.634], [-1.306, 5.185, -12.874], [-3.743, 8.598, -12.74], [-8.301, 9.694, -12.736], [-10.078, 6.892, -12.736], [-5.609, 6.036, -12.734], [-3.971, 3.163, -11.867], [-1.957, 2.19, -11.731], [-7.147, 4.939, -11.472], [-0.394, 3.972, -11.33], [-7.064, 8.893, -11.262], [-9.586, 6.863, -9.702], [-1.893, 1.223, -9.675], [-1.963, 6.81, -9.578], [-7.378, 10.646, -9.614], [-5.619, 6.845, -9.416], [-0.158, 5.474, -9.401], [-7.625, 5.755, -9.268], [-3.792, 5.65, -9.04], [-9.546, 8.056, -7.716], [-1.957, 8.078, -7.674], [-1.881, 2.632, -7.688], [-5.688, 8.153, -7.568], [-7.644, 9.435, -7.642], [-7.613, 4.129, -7.604], [-0.018, 4.022, -7.616], [-3.794, 3.94, -7.57], [-5.693, 6.749, -5.686], [-1.919, 6.746, -5.718], [-9.532, 6.758, -5.741], [-1.91, 1.332, -5.741], [-7.611, 5.425, -5.689], [-3.803, 5.378, -5.7], [0.007, -0.003, -5.731], [-0.025, 5.389, -5.714], [-7.62, 4.041, -3.81], [-3.81, 4.041, -3.81], [-7.62, 9.429, -3.81], [0.0, 4.041, -3.81], [-5.715, 8.082, -3.81], [-5.715, 2.694, -3.81], [-9.525, 8.082, -3.81], [-1.905, 2.694, -3.81], [-5.715, 6.735, -1.905], [-1.905, 6.735, -1.905], [-9.525, 6.735, -1.905], [-1.905, 1.347, -1.905], [-7.62, 5.388, -1.905], [-3.81, 5.388, -1.905], [0.0, 0.0, -1.905], [0.0, 5.388, -1.905], [-7.62, 4.041, 0.0], [-3.81, 4.041, 0.0], [-7.62, 9.429, 0.0], [0.0, 4.041, 0.0], [-5.715, 8.082, 0.0], [-5.715, 2.694, 0.0], [-9.525, 8.082, 0.0], [-1.905, 2.694, 0.0], [-5.715, 6.735, 1.905], [-1.905, 6.735, 1.905], [-9.525, 6.735, 1.905], [-1.905, 1.347, 1.905], [-7.62, 5.388, 1.905], [-3.81, 5.388, 1.905], [0.0, 0.0, 1.905], [0.0, 5.388, 1.905], [-7.62, 4.041, 3.81], [-3.81, 4.041, 3.81], [-7.62, 9.429, 3.81], [0.0, 4.041, 3.81], [-5.715, 8.082, 3.81], [-5.715, 2.694, 3.81], [1.905, 2.694, 3.81], [-1.905, 2.694, 3.81], [-5.712, 6.736, 5.724], [-1.915, 6.73, 5.713], [-9.517, 6.746, 5.727], [-1.903, 1.333, 5.702], [-7.617, 5.388, 5.711], [-3.815, 5.374, 5.725], [0.013, 0.003, 5.706], [-0.009, 5.386, 5.711], [-0.004, 4.039, 7.611], [-7.593, 9.441, 7.62], [-3.818, 4.016, 7.623], [-7.625, 4.055, 7.627], [-1.906, 2.681, 7.591], [-9.516, 8.108, 7.622], [-1.92, 8.068, 7.622], [-5.699, 8.07, 7.638], [-7.547, 10.825, 9.488], [-7.625, 5.43, 9.513], [-0.025, 5.372, 9.538], [-1.949, 6.682, 9.498], [-1.889, 1.305, 9.496], [-3.841, 5.28, 9.603], [-5.698, 6.711, 9.545], [-9.494, 6.822, 9.582], [-1.91, 2.966, 11.063], [-1.826, 8.094, 11.303], [1.85, 3.008, 11.326], [-7.604, 4.003, 11.358], [-7.498, 9.451, 11.387], [-0.074, 4.193, 11.498], [-5.632, 8.0, 11.478], [-3.821, 4.032, 11.535], [-7.444, 10.791, 13.244], [-7.298, 4.849, 13.447], [-5.64, 6.596, 13.391], [1.842, 6.278, 13.546], [-9.806, 7.358, 13.475], [-2.311, 6.977, 13.553], [-3.957, 5.924, 14.754], [-1.518, 2.666, 14.884], [-5.826, 3.338, 14.973], [0.397, 5.08, 14.962], [-6.456, 9.577, 15.056], [-8.397, 6.825, 15.029], [0.88, 2.805, 15.803], [-6.068, 7.294, 15.857], [2.865, 5.52, 15.85], [-3.5, 3.761, 15.939], [-1.525, 6.415, 15.927], [-7.934, 4.592, 15.941], [-3.605, 7.668, 16.74], [-8.078, 8.614, 16.774], [0.855, 6.828, 16.792], [-9.974, 5.91, 16.814], [-5.506, 5.026, 16.856], [-1.076, 4.123, 16.896], [1.394, 4.501, 17.75], [-0.526, 1.792, 17.76], [-3.052, 5.424, 17.777], [-4.973, 2.699, 17.8], [-7.516, 6.298, 17.789], [-5.609, 8.975, 17.794], [-2.53, 3.082, 18.811], [-7.612, 10.265, 18.813], [-6.978, 3.978, 18.816], [-0.606, 5.778, 18.821], [-9.523, 7.586, 18.783], [-5.073, 6.685, 18.794], [-4.54, 4.375, 19.788], [1.815, 6.164, 19.771], [-8.992, 5.272, 19.771], [-2.635, 7.066, 19.78], [-0.089, 3.471, 19.777], [-7.087, 7.965, 19.784], [-6.524, 5.658, 20.748], [-3.982, 2.066, 20.76], [0.467, 1.161, 20.747], [-4.618, 8.35, 20.75], [-2.073, 4.763, 20.754], [2.368, 3.859, 20.743], [-1.542, 2.451, 21.738], [-6.621, 9.628, 21.754], [-5.988, 3.349, 21.749], [0.363, 5.142, 21.743], [-8.526, 6.938, 21.743], [-4.082, 6.043, 21.747], [-3.543, 3.737, 22.756], [2.8, 5.527, 22.738], [-7.994, 4.627, 22.74], [-1.644, 6.424, 22.744], [0.9, 2.832, 22.738], [-6.089, 7.322, 22.752], [-5.53, 5.021, 23.722], [0.816, 6.808, 23.718], [-9.979, 5.916, 23.712], [-3.62, 7.71, 23.725], [-1.083, 4.122, 23.715], [-8.079, 8.608, 23.712], [-0.562, 1.818, 24.653], [-5.634, 9.0, 24.695], [-5.002, 2.714, 24.662], [1.352, 4.5, 24.684], [-7.554, 6.295, 24.687], [-3.093, 5.412, 24.695]]}}, {"contact_face": "(101)", "contact_strains_percent": [3.6, -2.6], "area_angstrom2": 82.1, "formula": "S56Si60W30Zn51", "electron_barrier_eV": 1.63, "hole_barrier_eV": 1.73, "interface_energy_J_per_m2": 1.87, "rough_electron_barriers_at_the_semiconductors_upper_and_lower_faces_from_the_field_in_its_middle_eV": [1.83, 1.42], "k_mesh": [4, 2, 1], "largest_force_eV_per_angstrom": 0.103, "relaxation_settled": true, "thickest_mixed_layer_angstrom": 0.0, "contact_atoms": 90, "contact_atoms_over_3.6_angstrom_from_the_semiconductors": 64, "structure_from_the_learned_potential": {"lattice_angstrom": [[-3.81, 5.388, 0.0], [-11.43, -5.388, 0.0], [-0.345, -3.286, 41.573]], "species": ["Si", "Si", "Si", "Si", "Si", "Si", "Si", "Si", "Si", "Si", "Si", "Si", "W", "W", "W", "W", "W", "W", "Si", "Si", "Si", "Si", "Si", "Si", "S", "S", "Zn", "S", "Zn", "S", "S", "S", "S", "S", "Zn", "Zn", "Zn", "Zn", "Zn", "Zn", "Zn", "Zn", "S", "S", "S", "S", "S", "S", "S", "S", "Zn", "Zn", "Zn", "Zn", "S", "S", "S", "S", "Zn", "Zn", "Zn", "Zn", "S", "S", "S", "S", "Zn", "Zn", "Zn", "Zn", "S", "S", "S", "S", "Zn", "Zn", "Zn", "Zn", "S", "S", "S", "S", "Zn", "Zn", "Zn", "Zn", "S", "S", "S", "S", "Zn", "Zn", "Zn", "Zn", "S", "S", "S", "S", "Zn", "Zn", "Zn", "Zn", "S", "S", "S", "S", "Zn", "Zn", "Zn", "Zn", "Zn", "S", "S", "Zn", "Zn", "S", "Zn", "S", "Zn", "Zn", "S", "Zn", "Zn", "S", "S", "S", "Zn", "S", "S", "S", "S", "Si", "Si", "Si", "Si", "Si", "Si", "W", "W", "W", "W", "W", "W", "Si", "Si", "Si", "Si", "Si", "Si", "Si", "Si", "Si", "Si", "Si", "Si", "W", "W", "W", "W", "W", "W", "Si", "Si", "Si", "Si", "Si", "Si", "Si", "Si", "Si", "Si", "Si", "Si", "W", "W", "W", "W", "W", "W", "Si", "Si", "Si", "Si", "Si", "Si", "Si", "Si", "Si", "Si", "Si", "Si", "W", "W", "W", "W", "W", "W"], "cartesian_positions_angstrom": [[-7.801, 0.689, -15.97], [-10.987, 1.576, -15.96], [-13.535, -2.005, -15.958], [-4.615, -0.216, -15.957], [-10.35, -2.916, -15.95], [-5.272, 4.275, -15.95], [-0.909, 1.181, -15.02], [-6.662, -1.493, -15.005], [-4.06, 2.086, -14.983], [-7.255, 2.998, -14.972], [-12.979, 0.276, -14.965], [-9.805, -0.614, -14.94], [-6.059, 0.816, -14.12], [-9.264, 1.735, -14.082], [-3.554, 4.42, -14.084], [-8.647, -2.793, -14.072], [-2.887, -0.077, -14.065], [-11.832, -1.899, -14.037], [-10.647, -4.045, -13.204], [-11.223, 0.551, -13.152], [-4.946, -1.271, -13.141], [-8.019, -0.321, -13.129], [-2.396, 2.262, -13.088], [-5.564, 3.08, -12.957], [-3.737, 3.458, -11.754], [-3.217, -1.066, -11.717], [-9.751, 2.296, -11.591], [-11.519, -0.997, -11.613], [-9.724, -2.638, -11.41], [-7.786, -1.384, -11.191], [-1.852, 1.437, -9.665], [-5.693, 1.363, -9.636], [-9.621, -3.993, -9.508], [-9.551, 1.386, -9.496], [-3.75, 0.175, -9.464], [-11.504, 0.123, -9.44], [-7.554, 0.12, -9.371], [-0.102, 0.142, -9.232], [-5.719, 2.598, -7.705], [-1.883, 2.631, -7.7], [-9.548, -2.651, -7.584], [-9.519, 2.774, -7.6], [-3.769, -1.347, -7.684], [-11.456, -1.316, -7.639], [-7.643, -1.329, -7.566], [-3.804, 3.971, -7.606], [-1.898, 1.348, -5.735], [-9.545, -4.041, -5.72], [-9.527, 1.367, -5.73], [-5.699, 1.346, -5.72], [-11.433, 0.017, -5.704], [-7.611, 0.029, -5.676], [-3.799, -0.021, -5.741], [-11.443, -5.411, -5.713], [-11.43, -1.347, -3.81], [-7.62, -1.347, -3.81], [-3.81, -1.347, -3.81], [-3.81, 4.041, -3.81], [-9.525, 2.694, -3.81], [-5.715, 2.694, -3.81], [-1.905, 2.694, -3.81], [-9.525, -2.694, -3.81], [-9.525, 1.347, -1.905], [-5.715, 1.347, -1.905], [-1.905, 1.347, -1.905], [-9.525, -4.041, -1.905], [-3.81, 0.0, -1.905], [-11.43, -5.388, -1.905], [-11.43, 0.0, -1.905], [-7.62, 0.0, -1.905], [-3.81, -1.347, 0.0], [-3.81, 4.041, 0.0], [-11.43, -1.347, 0.0], [-7.62, -1.347, 0.0], [-13.335, -2.694, 0.0], [-9.525, -2.694, 0.0], [-9.525, 2.694, 0.0], [-5.715, 2.694, 0.0], [-1.905, 1.347, 1.905], [-9.525, -4.041, 1.905], [-9.525, 1.347, 1.905], [-5.715, 1.347, 1.905], [-11.43, 0.0, 1.905], [-7.62, 0.0, 1.905], [-3.81, 0.0, 1.905], [-11.43, -5.388, 1.905], [-11.43, -1.347, 3.81], [-7.62, -1.347, 3.81], [-3.81, -1.347, 3.81], [-3.81, 4.041, 3.81], [-5.715, -2.694, 3.81], [-5.715, 2.694, 3.81], [-13.335, -2.694, 3.81], [-9.525, -2.694, 3.81], [-9.514, 1.358, 5.729], [-5.713, 1.336, 5.714], [-1.907, 1.342, 5.701], [-9.531, -4.051, 5.702], [-3.811, -0.013, 5.726], [-3.818, 5.378, 5.72], [-11.417, 0.019, 5.69], [-7.618, -0.011, 5.732], [-11.421, -1.331, 7.589], [-3.828, 4.028, 7.623], [-3.79, -1.352, 7.634], [-7.621, -1.35, 7.654], [-1.91, 2.708, 7.585], [-9.521, -2.689, 7.587], [-9.506, 2.701, 7.651], [-5.723, 2.645, 7.651], [-11.381, 0.114, 9.415], [-1.902, 1.347, 9.474], [-9.561, -4.091, 9.475], [-3.868, 5.313, 9.586], [-3.781, -0.054, 9.598], [-5.713, 1.273, 9.545], [-7.624, -0.069, 9.645], [-9.477, 1.392, 9.598], [-2.057, 2.87, 11.154], [-9.443, -2.576, 11.163], [-11.43, -1.353, 11.243], [-5.746, 2.73, 11.338], [-5.651, -2.443, 11.371], [-3.898, 4.094, 11.522], [-3.706, -1.241, 11.544], [-7.646, -1.323, 11.598], [-11.238, -0.578, 13.323], [-10.105, -4.043, 13.44], [-5.41, 1.225, 13.459], [-8.703, 1.966, 13.498], [-1.948, 2.155, 13.534], [-5.906, -0.377, 14.748], [-11.536, -2.91, 14.792], [-9.032, 0.395, 14.824], [-8.362, -3.815, 14.829], [-3.302, 3.374, 14.827], [-6.478, 4.234, 14.883], [-5.284, 2.116, 15.732], [-8.48, 2.977, 15.743], [-11.061, -0.598, 15.81], [-14.216, 0.302, 15.81], [-2.129, 1.166, 15.819], [-7.829, -1.527, 15.846], [-4.156, -0.076, 16.655], [-7.282, 0.815, 16.66], [-13.059, -1.865, 16.725], [-10.439, 1.694, 16.72], [-9.842, -2.781, 16.731], [-4.786, 4.424, 16.737], [-11.844, -4.066, 17.682], [-6.763, 3.133, 17.675], [-12.493, 0.431, 17.692], [-3.577, 2.21, 17.686], [-6.115, -1.368, 17.684], [-9.282, -0.481, 17.692], [-5.586, 0.961, 18.695], [-8.76, 1.859, 18.701], [-11.304, -1.746, 18.719], [-8.127, -2.646, 18.727], [-14.482, -0.852, 18.726], [-2.414, 0.05, 18.735], [-5.054, 3.277, 19.684], [-4.42, -1.206, 19.675], [-10.764, 0.581, 19.676], [-7.588, -0.315, 19.674], [-10.134, -3.912, 19.684], [-1.877, 2.374, 19.686], [-0.693, 0.183, 20.664], [-3.867, 1.083, 20.659], [-6.403, -2.512, 20.656], [-7.039, 1.981, 20.654], [-9.576, -1.616, 20.658], [-12.753, -0.717, 20.662], [-5.87, -0.188, 21.641], [-9.042, 0.707, 21.645], [-11.584, -2.886, 21.656], [-8.409, -3.786, 21.654], [-3.33, 3.402, 21.652], [-2.698, -1.089, 21.653], [-5.337, 2.133, 22.636], [-8.511, 3.03, 22.64], [-11.045, -0.564, 22.645], [-7.869, -1.463, 22.644], [-14.224, 0.335, 22.645], [-2.159, 1.233, 22.644], [-4.782, 4.429, 23.617], [-4.151, -0.057, 23.618], [-10.492, 1.73, 23.623], [-7.316, 0.834, 23.623], [-9.86, -2.763, 23.629], [-13.034, -1.863, 23.622], [-6.145, -1.328, 24.572], [-9.317, -0.44, 24.581], [-11.868, -4.033, 24.601], [-12.499, 0.459, 24.59], [-3.616, 2.268, 24.572], [-6.788, 3.164, 24.576]]}, "structure_relaxed_in_r2scan": {"lattice_angstrom": [[-3.81, 5.388, 0.0], [-11.43, -5.388, 0.0], [-0.33, -3.269, 41.577]], "species": ["Si", "Si", "Si", "Si", "Si", "Si", "Si", "Si", "Si", "Si", "Si", "Si", "W", "W", "W", "W", "W", "W", "Si", "Si", "Si", "Si", "Si", "Si", "S", "S", "Zn", "S", "Zn", "S", "S", "S", "S", "S", "Zn", "Zn", "Zn", "Zn", "Zn", "Zn", "Zn", "Zn", "S", "S", "S", "S", "S", "S", "S", "S", "Zn", "Zn", "Zn", "Zn", "S", "S", "S", "S", "Zn", "Zn", "Zn", "Zn", "S", "S", "S", "S", "Zn", "Zn", "Zn", "Zn", "S", "S", "S", "S", "Zn", "Zn", "Zn", "Zn", "S", "S", "S", "S", "Zn", "Zn", "Zn", "Zn", "S", "S", "S", "S", "Zn", "Zn", "Zn", "Zn", "S", "S", "S", "S", "Zn", "Zn", "Zn", "Zn", "S", "S", "S", "S", "Zn", "Zn", "Zn", "Zn", "Zn", "S", "S", "Zn", "Zn", "S", "Zn", "S", "Zn", "Zn", "S", "Zn", "Zn", "S", "S", "S", "Zn", "S", "S", "S", "S", "Si", "Si", "Si", "Si", "Si", "Si", "W", "W", "W", "W", "W", "W", "Si", "Si", "Si", "Si", "Si", "Si", "Si", "Si", "Si", "Si", "Si", "Si", "W", "W", "W", "W", "W", "W", "Si", "Si", "Si", "Si", "Si", "Si", "Si", "Si", "Si", "Si", "Si", "Si", "W", "W", "W", "W", "W", "W", "Si", "Si", "Si", "Si", "Si", "Si", "Si", "Si", "Si", "Si", "Si", "Si", "W", "W", "W", "W", "W", "W"], "cartesian_positions_angstrom": [[-7.81, 0.666, -15.964], [-10.972, 1.551, -15.961], [-13.527, -2.022, -15.964], [-4.619, -0.244, -15.965], [-10.348, -2.935, -15.951], [-5.281, 4.263, -15.959], [-0.905, 1.147, -15.016], [-6.636, -1.524, -15.01], [-4.051, 2.076, -14.986], [-7.261, 2.992, -14.967], [-12.961, 0.258, -14.952], [-9.787, -0.626, -14.932], [-6.06, 0.817, -14.129], [-9.252, 1.729, -14.072], [-3.533, 4.418, -14.101], [-8.625, -2.796, -14.088], [-2.903, -0.075, -14.089], [-11.81, -1.906, -14.067], [-10.629, -4.048, -13.19], [-11.21, 0.521, -13.152], [-4.955, -1.246, -13.116], [-7.985, -0.336, -13.123], [-2.355, 2.244, -13.114], [-5.56, 3.078, -12.97], [-3.711, 3.412, -11.77], [-3.192, -1.049, -11.719], [-9.758, 2.334, -11.593], [-11.58, -0.958, -11.596], [-9.76, -2.653, -11.402], [-7.843, -1.387, -11.179], [-1.847, 1.448, -9.654], [-5.699, 1.366, -9.657], [-9.624, -3.984, -9.476], [-9.553, 1.413, -9.499], [-3.75, 0.197, -9.458], [-11.493, 0.138, -9.431], [-7.568, 0.136, -9.379], [-0.103, 0.168, -9.169], [-5.734, 2.59, -7.721], [-1.883, 2.641, -7.692], [-9.548, -2.632, -7.568], [-9.525, 2.786, -7.599], [-3.772, -1.339, -7.683], [-11.459, -1.305, -7.633], [-7.646, -1.315, -7.566], [-3.814, 3.962, -7.591], [-1.9, 1.35, -5.732], [-9.547, -4.039, -5.715], [-9.53, 1.374, -5.729], [-5.702, 1.349, -5.723], [-11.435, 0.023, -5.699], [-7.614, 0.038, -5.672], [-3.8, -0.018, -5.738], [-11.447, -5.408, -5.706], [-11.43, -1.347, -3.81], [-7.62, -1.347, -3.81], [-3.81, -1.347, -3.81], [-3.81, 4.041, -3.81], [-9.525, 2.694, -3.81], [-5.715, 2.694, -3.81], [-1.905, 2.694, -3.81], [-9.525, -2.694, -3.81], [-9.525, 1.347, -1.905], [-5.715, 1.347, -1.905], [-1.905, 1.347, -1.905], [-9.525, -4.041, -1.905], [-3.81, 0.0, -1.905], [-11.43, -5.388, -1.905], [-11.43, 0.0, -1.905], [-7.62, 0.0, -1.905], [-3.81, -1.347, 0.0], [-3.81, 4.041, 0.0], [-11.43, -1.347, 0.0], [-7.62, -1.347, 0.0], [-13.335, -2.694, 0.0], [-9.525, -2.694, 0.0], [-9.525, 2.694, 0.0], [-5.715, 2.694, 0.0], [-1.905, 1.347, 1.905], [-9.525, -4.041, 1.905], [-9.525, 1.347, 1.905], [-5.715, 1.347, 1.905], [-11.43, 0.0, 1.905], [-7.62, 0.0, 1.905], [-3.81, 0.0, 1.905], [-11.43, -5.388, 1.905], [-11.43, -1.347, 3.81], [-7.62, -1.347, 3.81], [-3.81, -1.347, 3.81], [-3.81, 4.041, 3.81], [-5.715, -2.694, 3.81], [-5.715, 2.694, 3.81], [-13.335, -2.694, 3.81], [-9.525, -2.694, 3.81], [-9.517, 1.356, 5.724], [-5.715, 1.335, 5.709], [-1.906, 1.345, 5.701], [-9.531, -4.05, 5.701], [-3.81, -0.01, 5.725], [-3.82, 5.378, 5.724], [-11.419, 0.017, 5.695], [-7.619, -0.012, 5.736], [-11.422, -1.332, 7.59], [-3.83, 4.03, 7.619], [-3.793, -1.352, 7.62], [-7.624, -1.351, 7.65], [-1.911, 2.714, 7.582], [-9.523, -2.689, 7.585], [-9.508, 2.703, 7.641], [-5.725, 2.651, 7.636], [-11.38, 0.112, 9.417], [-1.905, 1.353, 9.469], [-9.559, -4.094, 9.469], [-3.87, 5.321, 9.578], [-3.784, -0.039, 9.569], [-5.718, 1.276, 9.524], [-7.627, -0.068, 9.641], [-9.479, 1.389, 9.577], [-2.055, 2.87, 11.156], [-9.438, -2.576, 11.151], [-11.427, -1.354, 11.248], [-5.749, 2.772, 11.272], [-5.653, -2.441, 11.344], [-3.898, 4.104, 11.51], [-3.716, -1.228, 11.503], [-7.642, -1.324, 11.584], [-11.228, -0.618, 13.334], [-10.124, -4.073, 13.454], [-5.41, 1.177, 13.449], [-8.704, 1.964, 13.47], [-1.965, 2.169, 13.542], [-5.924, -0.373, 14.77], [-11.549, -2.918, 14.796], [-9.024, 0.433, 14.834], [-8.365, -3.836, 14.852], [-3.345, 3.371, 14.842], [-6.497, 4.218, 14.935], [-5.302, 2.104, 15.746], [-8.508, 2.974, 15.757], [-11.065, -0.6, 15.821], [-14.202, 0.288, 15.828], [-2.147, 1.153, 15.849], [-7.852, -1.535, 15.86], [-4.187, -0.057, 16.669], [-7.312, 0.828, 16.666], [-13.057, -1.872, 16.721], [-10.444, 1.693, 16.726], [-9.866, -2.779, 16.729], [-4.782, 4.438, 16.754], [-11.835, -4.066, 17.693], [-6.776, 3.143, 17.69], [-12.483, 0.429, 17.71], [-3.577, 2.218, 17.699], [-6.13, -1.349, 17.693], [-9.298, -0.464, 17.694], [-5.596, 0.972, 18.7], [-8.762, 1.868, 18.701], [-11.308, -1.745, 18.718], [-8.134, -2.632, 18.718], [-14.477, -0.854, 18.735], [-2.423, 0.052, 18.74], [-5.054, 3.278, 19.692], [-4.419, -1.206, 19.684], [-10.77, 0.586, 19.68], [-7.591, -0.309, 19.69], [-10.139, -3.91, 19.696], [-1.878, 2.377, 19.692], [-0.685, 0.181, 20.662], [-3.865, 1.085, 20.661], [-6.394, -2.51, 20.65], [-7.037, 1.984, 20.658], [-9.575, -1.61, 20.653], [-12.743, -0.719, 20.668], [-5.867, -0.19, 21.655], [-9.039, 0.712, 21.65], [-11.574, -2.887, 21.662], [-8.401, -3.78, 21.655], [-3.321, 3.4, 21.663], [-2.689, -1.089, 21.66], [-5.329, 2.135, 22.648], [-8.502, 3.03, 22.649], [-11.04, -0.566, 22.653], [-7.872, -1.462, 22.655], [-14.216, 0.333, 22.657], [-2.147, 1.234, 22.651], [-4.768, 4.426, 23.618], [-4.135, -0.057, 23.622], [-10.478, 1.727, 23.618], [-7.31, 0.838, 23.62], [-9.846, -2.768, 23.633], [-13.016, -1.865, 23.627], [-6.127, -1.331, 24.598], [-9.297, -0.444, 24.589], [-11.844, -4.038, 24.609], [-12.48, 0.455, 24.59], [-3.59, 2.262, 24.582], [-6.776, 3.169, 24.58]]}}, {"contact_face": "(101)", "contact_strains_percent": [4.3, -3.1], "area_angstrom2": 82.1, "formula": "S56Si60W30Zn49", "electron_barrier_eV": 1.33, "hole_barrier_eV": 2.03, "interface_energy_J_per_m2": 1.91, "rough_electron_barriers_at_the_semiconductors_upper_and_lower_faces_from_the_field_in_its_middle_eV": [1.03, 1.62], "k_mesh": [4, 4, 1], "largest_force_eV_per_angstrom": 0.11, "relaxation_settled": true, "thickest_mixed_layer_angstrom": 0.0, "contact_atoms": 90, "contact_atoms_over_3.6_angstrom_from_the_semiconductors": 61, "structure_from_the_learned_potential": {"lattice_angstrom": [[7.62, 5.388, 0.0], [-7.62, 5.388, 0.0], [-0.413, -3.819, 40.79]], "species": ["Si", "Si", "Si", "Si", "Si", "Si", "Si", "Si", "Si", "Si", "Si", "Si", "W", "W", "W", "W", "W", "W", "Si", "Si", "Si", "Si", "Si", "Si", "S", "S", "S", "S", "S", "S", "S", "Zn", "S", "Zn", "Zn", "Zn", "Zn", "Zn", "Zn", "Zn", "S", "S", "S", "S", "S", "S", "S", "S", "Zn", "Zn", "Zn", "Zn", "S", "S", "S", "S", "Zn", "Zn", "Zn", "Zn", "S", "S", "S", "S", "Zn", "Zn", "Zn", "Zn", "S", "S", "S", "S", "Zn", "Zn", "Zn", "Zn", "S", "S", "S", "S", "Zn", "Zn", "Zn", "Zn", "S", "S", "S", "S", "Zn", "Zn", "Zn", "Zn", "S", "S", "S", "S", "Zn", "Zn", "Zn", "Zn", "S", "S", "S", "S", "Zn", "Zn", "Zn", "Zn", "Zn", "Zn", "Zn", "S", "S", "S", "S", "Zn", "Zn", "S", "Zn", "Zn", "S", "Zn", "S", "S", "S", "S", "S", "Zn", "Si", "S", "Si", "Si", "Si", "Si", "Si", "W", "W", "W", "W", "W", "W", "Si", "Si", "Si", "Si", "Si", "Si", "Si", "Si", "Si", "Si", "Si", "Si", "W", "W", "W", "W", "W", "W", "Si", "Si", "Si", "Si", "Si", "Si", "Si", "Si", "Si", "Si", "Si", "Si", "W", "W", "W", "W", "W", "W", "Si", "Si", "Si", "Si", "Si", "Si", "Si", "Si", "Si", "Si", "Si", "Si", "W", "W", "W", "W", "W", "W"], "cartesian_positions_angstrom": [[-0.168, 8.688, -15.466], [3.646, 6.011, -15.457], [1.072, 4.173, -15.424], [-2.715, 6.866, -15.4], [-5.249, 5.102, -15.405], [-1.42, 2.383, -15.366], [1.292, 6.666, -14.494], [5.018, 3.899, -14.452], [0.008, 0.354, -14.4], [-3.768, 3.114, -14.384], [2.591, 2.201, -14.366], [-1.326, 4.789, -14.343], [-1.044, 7.265, -13.575], [1.435, 9.041, -13.572], [5.258, 6.345, -13.533], [2.704, 4.657, -13.533], [0.239, 2.76, -13.488], [-3.681, 5.521, -13.412], [0.403, 5.244, -12.605], [2.956, 7.025, -12.616], [-0.984, 9.592, -12.588], [-5.949, 6.117, -12.493], [-2.743, 7.426, -11.78], [-1.973, 2.497, -11.603], [3.532, 3.747, -11.391], [-3.341, 4.195, -11.354], [0.788, 9.814, -11.268], [-0.033, 3.582, -11.1], [1.947, 6.728, -9.74], [-1.974, 6.823, -9.646], [5.676, 6.717, -9.593], [3.732, 5.262, -9.588], [-5.609, 6.792, -9.46], [0.014, 5.524, -9.506], [-3.814, 5.362, -9.359], [-7.506, 5.614, -9.226], [1.918, 7.983, -7.759], [1.928, 2.736, -7.616], [-1.885, 2.696, -7.63], [-1.944, 8.121, -7.649], [-0.011, 4.089, -7.652], [3.818, 4.094, -7.591], [0.009, 9.385, -7.614], [-3.814, 3.967, -7.557], [1.893, 6.749, -5.748], [-1.917, 6.744, -5.753], [-1.874, 1.346, -5.731], [1.9, 1.362, -5.714], [-3.823, 5.393, -5.702], [0.023, -0.018, -5.705], [-0.007, 5.395, -5.709], [3.811, 5.427, -5.687], [-3.81, 4.041, -3.81], [0.0, 9.429, -3.81], [0.0, 4.041, -3.81], [3.81, 4.041, -3.81], [-1.905, 8.082, -3.81], [1.905, 2.694, -3.81], [1.905, 8.082, -3.81], [-1.905, 2.694, -3.81], [-1.905, 6.735, -1.905], [1.905, 1.347, -1.905], [1.905, 6.735, -1.905], [-1.905, 1.347, -1.905], [0.0, 0.0, -1.905], [3.81, 5.388, -1.905], [-3.81, 5.388, -1.905], [0.0, 5.388, -1.905], [0.0, 9.429, 0.0], [3.81, 4.041, 0.0], [-3.81, 4.041, 0.0], [0.0, 4.041, 0.0], [1.905, 2.694, 0.0], [-1.905, 2.694, 0.0], [-1.905, 8.082, 0.0], [1.905, 8.082, 0.0], [1.905, 1.347, 1.905], [-1.905, 1.347, 1.905], [-1.905, 6.735, 1.905], [1.905, 6.735, 1.905], [3.81, 5.388, 1.905], [0.0, 5.388, 1.905], [-7.62, 5.388, 1.905], [-3.81, 5.388, 1.905], [3.81, 4.041, 3.81], [0.0, 4.041, 3.81], [0.0, 9.429, 3.81], [-3.81, 4.041, 3.81], [-1.905, 2.694, 3.81], [1.905, 8.082, 3.81], [1.905, 2.694, 3.81], [-1.905, 8.082, 3.81], [-1.904, 1.353, 5.714], [1.91, 6.731, 5.705], [1.9, 1.338, 5.722], [-1.901, 6.722, 5.728], [0.008, 5.386, 5.706], [-3.812, 5.38, 5.726], [3.817, 5.388, 5.695], [-0.006, -0.008, 5.709], [3.826, 4.015, 7.586], [-0.009, 9.419, 7.628], [0.02, 4.052, 7.642], [-3.826, 4.062, 7.685], [-1.903, 2.738, 7.576], [1.906, 8.084, 7.588], [1.918, 2.675, 7.618], [-1.909, 8.039, 7.65], [3.902, 5.368, 9.462], [0.005, 10.792, 9.517], [-0.018, 5.426, 9.52], [1.945, 6.671, 9.452], [5.76, 6.783, 9.472], [-5.713, 6.755, 9.58], [-1.958, 6.682, 9.592], [-3.847, 5.317, 9.681], [2.098, 2.954, 11.257], [0.001, 9.244, 11.291], [1.993, 8.049, 11.269], [-1.982, 2.726, 11.338], [3.934, 4.252, 11.436], [-2.038, 8.043, 11.485], [-0.045, 4.096, 11.517], [-3.839, 4.016, 11.688], [5.905, 6.62, 13.181], [1.73, 6.412, 13.202], [-4.962, 7.083, 13.205], [-0.074, 9.914, 13.44], [-0.168, 5.094, 13.581], [-1.796, 6.82, 13.65], [-3.914, 4.105, 14.526], [4.94, 4.982, 14.545], [0.066, 1.505, 14.587], [2.372, 3.262, 14.613], [1.146, 7.823, 14.74], [-3.679, 6.505, 15.366], [-1.177, 8.367, 15.47], [2.693, 5.607, 15.481], [-2.389, 2.04, 15.507], [-6.188, 4.727, 15.58], [0.182, 3.772, 15.594], [-2.152, 4.497, 16.31], [0.263, 6.211, 16.396], [6.667, 5.369, 16.422], [2.92, 8.048, 16.444], [4.11, 3.546, 16.449], [1.644, 1.772, 16.51], [-2.04, 6.906, 17.379], [4.318, 6.032, 17.409], [-4.525, 5.124, 17.412], [0.486, 8.724, 17.431], [-0.807, 2.418, 17.457], [1.787, 4.245, 17.456], [-1.849, 9.342, 18.433], [1.958, 6.649, 18.416], [-6.929, 5.752, 18.456], [-3.118, 3.073, 18.441], [-4.37, 7.538, 18.429], [-0.582, 4.857, 18.441], [-0.39, 7.276, 19.4], [3.43, 4.588, 19.415], [2.15, 9.08, 19.407], [5.961, 6.379, 19.418], [-2.917, 5.485, 19.408], [0.883, 2.784, 19.423], [1.038, 5.266, 20.396], [-2.762, 7.957, 20.405], [3.575, 7.065, 20.395], [-0.235, 9.748, 20.402], [-1.503, 3.468, 20.404], [-5.31, 6.156, 20.408], [5.04, 4.992, 21.395], [1.23, 7.686, 21.384], [-0.044, 1.397, 21.395], [-3.853, 4.096, 21.393], [2.505, 3.194, 21.385], [-1.309, 5.891, 21.391], [-1.114, 8.312, 22.393], [2.697, 5.626, 22.381], [-6.208, 4.72, 22.387], [-2.394, 2.024, 22.389], [-3.657, 6.522, 22.385], [0.147, 3.824, 22.383], [0.316, 6.298, 23.376], [4.132, 3.608, 23.383], [2.845, 8.099, 23.386], [6.648, 5.387, 23.39], [-2.242, 4.493, 23.378], [1.57, 1.806, 23.373], [4.303, 6.034, 24.364], [0.503, 8.714, 24.35], [-0.779, 2.418, 24.334], [-4.597, 5.139, 24.344], [1.778, 4.233, 24.32], [-2.04, 6.915, 24.341]]}, "structure_relaxed_in_r2scan": {"lattice_angstrom": [[7.62, 5.388, 0.0], [-7.62, 5.388, 0.0], [-0.417, -3.813, 40.812]], "species": ["Si", "Si", "Si", "Si", "Si", "Si", "Si", "Si", "Si", "Si", "Si", "Si", "W", "W", "W", "W", "W", "W", "Si", "Si", "Si", "Si", "Si", "Si", "S", "S", "S", "S", "S", "S", "S", "Zn", "S", "Zn", "Zn", "Zn", "Zn", "Zn", "Zn", "Zn", "S", "S", "S", "S", "S", "S", "S", "S", "Zn", "Zn", "Zn", "Zn", "S", "S", "S", "S", "Zn", "Zn", "Zn", "Zn", "S", "S", "S", "S", "Zn", "Zn", "Zn", "Zn", "S", "S", "S", "S", "Zn", "Zn", "Zn", "Zn", "S", "S", "S", "S", "Zn", "Zn", "Zn", "Zn", "S", "S", "S", "S", "Zn", "Zn", "Zn", "Zn", "S", "S", "S", "S", "Zn", "Zn", "Zn", "Zn", "S", "S", "S", "S", "Zn", "Zn", "Zn", "Zn", "Zn", "Zn", "Zn", "S", "S", "S", "S", "Zn", "Zn", "S", "Zn", "Zn", "S", "Zn", "S", "S", "S", "S", "S", "Zn", "Si", "S", "Si", "Si", "Si", "Si", "Si", "W", "W", "W", "W", "W", "W", "Si", "Si", "Si", "Si", "Si", "Si", "Si", "Si", "Si", "Si", "Si", "Si", "W", "W", "W", "W", "W", "W", "Si", "Si", "Si", "Si", "Si", "Si", "Si", "Si", "Si", "Si", "Si", "Si", "W", "W", "W", "W", "W", "W", "Si", "Si", "Si", "Si", "Si", "Si", "Si", "Si", "Si", "Si", "Si", "Si", "W", "W", "W", "W", "W", "W"], "cartesian_positions_angstrom": [[-0.174, 8.691, -15.488], [3.64, 6.023, -15.466], [1.079, 4.179, -15.448], [-2.712, 6.871, -15.415], [-5.246, 5.103, -15.426], [-1.426, 2.388, -15.393], [1.278, 6.655, -14.478], [5.025, 3.902, -14.438], [0.006, 0.348, -14.396], [-3.742, 3.124, -14.357], [2.613, 2.209, -14.351], [-1.303, 4.795, -14.336], [-1.038, 7.246, -13.574], [1.425, 9.04, -13.596], [5.276, 6.35, -13.531], [2.713, 4.666, -13.521], [0.25, 2.766, -13.51], [-3.652, 5.519, -13.414], [0.411, 5.254, -12.579], [2.976, 7.031, -12.591], [-1.0, 9.597, -12.574], [-5.926, 6.112, -12.496], [-2.736, 7.443, -11.778], [-1.972, 2.477, -11.588], [3.522, 3.716, -11.348], [-3.354, 4.148, -11.325], [0.788, 9.816, -11.271], [-0.029, 3.542, -11.085], [1.951, 6.73, -9.72], [-1.985, 6.828, -9.638], [5.67, 6.716, -9.563], [3.737, 5.263, -9.594], [-5.618, 6.777, -9.425], [-0.001, 5.523, -9.567], [-3.817, 5.36, -9.356], [-7.524, 5.605, -9.236], [1.922, 7.977, -7.755], [1.924, 2.743, -7.613], [-1.878, 2.71, -7.632], [-1.953, 8.125, -7.653], [-0.011, 4.104, -7.657], [3.814, 4.096, -7.584], [0.007, 9.377, -7.607], [-3.815, 3.967, -7.543], [1.893, 6.746, -5.731], [-1.92, 6.747, -5.744], [-1.873, 1.35, -5.722], [1.896, 1.363, -5.7], [-3.828, 5.399, -5.709], [0.022, -0.018, -5.716], [-0.009, 5.396, -5.721], [3.813, 5.432, -5.694], [-3.81, 4.041, -3.81], [0.0, 9.429, -3.81], [0.0, 4.041, -3.81], [3.81, 4.041, -3.81], [-1.905, 8.082, -3.81], [1.905, 2.694, -3.81], [1.905, 8.082, -3.81], [-1.905, 2.694, -3.81], [-1.905, 6.735, -1.905], [1.905, 1.347, -1.905], [1.905, 6.735, -1.905], [-1.905, 1.347, -1.905], [0.0, 0.0, -1.905], [3.81, 5.388, -1.905], [-3.81, 5.388, -1.905], [0.0, 5.388, -1.905], [0.0, 9.429, 0.0], [3.81, 4.041, 0.0], [-3.81, 4.041, 0.0], [0.0, 4.041, 0.0], [1.905, 2.694, 0.0], [-1.905, 2.694, 0.0], [-1.905, 8.082, 0.0], [1.905, 8.082, 0.0], [1.905, 1.347, 1.905], [-1.905, 1.347, 1.905], [-1.905, 6.735, 1.905], [1.905, 6.735, 1.905], [3.81, 5.388, 1.905], [0.0, 5.388, 1.905], [-7.62, 5.388, 1.905], [-3.81, 5.388, 1.905], [3.81, 4.041, 3.81], [0.0, 4.041, 3.81], [0.0, 9.429, 3.81], [-3.81, 4.041, 3.81], [-1.905, 2.694, 3.81], [1.905, 8.082, 3.81], [1.905, 2.694, 3.81], [-1.905, 8.082, 3.81], [-1.904, 1.355, 5.711], [1.913, 6.736, 5.703], [1.9, 1.34, 5.721], [-1.899, 6.726, 5.725], [0.01, 5.389, 5.71], [-3.81, 5.383, 5.729], [3.817, 5.39, 5.698], [-0.007, -0.008, 5.716], [3.826, 4.02, 7.576], [-0.008, 9.426, 7.627], [0.023, 4.056, 7.632], [-3.823, 4.063, 7.67], [-1.9, 2.746, 7.574], [1.905, 8.093, 7.588], [1.918, 2.679, 7.624], [-1.908, 8.049, 7.65], [3.906, 5.384, 9.448], [0.008, 10.793, 9.532], [-0.016, 5.436, 9.516], [1.945, 6.683, 9.442], [5.766, 6.788, 9.462], [-5.713, 6.76, 9.578], [-1.955, 6.693, 9.571], [-3.84, 5.326, 9.669], [2.085, 2.967, 11.262], [-0.006, 9.246, 11.285], [1.992, 8.06, 11.271], [-1.973, 2.742, 11.325], [3.93, 4.266, 11.402], [-2.056, 8.043, 11.486], [-0.044, 4.114, 11.493], [-3.827, 4.027, 11.655], [5.876, 6.633, 13.171], [1.706, 6.436, 13.18], [-4.852, 7.15, 13.21], [-0.026, 9.935, 13.426], [-0.171, 5.119, 13.575], [-1.777, 6.8, 13.604], [-3.971, 4.109, 14.545], [4.939, 4.982, 14.574], [0.021, 1.497, 14.596], [2.378, 3.283, 14.613], [1.167, 7.829, 14.748], [-3.678, 6.518, 15.393], [-1.193, 8.359, 15.473], [2.68, 5.622, 15.491], [-2.397, 2.04, 15.505], [-6.204, 4.725, 15.576], [0.171, 3.781, 15.579], [-2.152, 4.5, 16.327], [0.254, 6.206, 16.377], [6.666, 5.36, 16.42], [2.907, 8.038, 16.452], [4.104, 3.528, 16.456], [1.643, 1.762, 16.493], [-2.016, 6.896, 17.379], [4.328, 6.021, 17.422], [-4.529, 5.097, 17.419], [0.494, 8.704, 17.431], [-0.793, 2.397, 17.462], [1.785, 4.219, 17.451], [-1.852, 9.329, 18.431], [1.968, 6.631, 18.417], [-6.927, 5.744, 18.463], [-3.114, 3.072, 18.442], [-4.359, 7.526, 18.425], [-0.574, 4.843, 18.447], [-0.392, 7.27, 19.406], [3.428, 4.583, 19.42], [2.147, 9.074, 19.414], [5.963, 6.37, 19.419], [-2.913, 5.488, 19.413], [0.886, 2.777, 19.424], [1.048, 5.248, 20.405], [-2.751, 7.942, 20.414], [3.586, 7.05, 20.393], [-0.228, 9.732, 20.404], [-1.491, 3.45, 20.408], [-5.303, 6.14, 20.411], [5.046, 4.985, 21.399], [1.236, 7.676, 21.39], [-0.036, 1.389, 21.403], [-3.847, 4.089, 21.397], [2.513, 3.184, 21.393], [-1.304, 5.884, 21.402], [-1.111, 8.312, 22.401], [2.699, 5.622, 22.386], [-6.209, 4.714, 22.391], [-2.394, 2.021, 22.386], [-3.654, 6.522, 22.393], [0.151, 3.818, 22.391], [0.329, 6.284, 23.38], [4.143, 3.592, 23.391], [2.863, 8.08, 23.392], [6.662, 5.376, 23.394], [-2.228, 4.476, 23.386], [1.588, 1.79, 23.379], [4.308, 6.029, 24.365], [0.511, 8.705, 24.364], [-0.784, 2.415, 24.342], [-4.592, 5.134, 24.356], [1.788, 4.223, 24.337], [-2.038, 6.915, 24.357]]}}], "notes_on_the_results": {"notes": ["in cells 1, 2, 3 and 4 the two interfaces together are rich in the semiconductor's anions, as the search could choose among a face's endings and add atoms; a real contact with fewer to draw on could have another barrier", "the search could add or remove atoms at the chemical potentials given, as if from a reservoir, and the interface energy includes what that gained; had the two crystals been their only source, with pure elements left over, the same cells would give 2.45 J/m², or less if those elements reacted in turn", "the calculated gap is 0.2 to 0.4 eV narrower than the measured one"]}, "run_times": ["structure search with the learned potential PET-MAD, 8 runs (94 to 215 atoms): 506 to 1,229 s each on 16 vCPUs (AMD EPYC).", "r²SCAN relaxation in our DFT code, 4 runs (157 to 197 atoms): 205 to 246 s each on 16 vCPUs (AMD EPYC, Intel Xeon).", "r²SCAN single point in our DFT code (157 atoms): 1,637 s on 16 vCPUs (Intel Xeon).", "r²SCAN single point in our DFT code, 2 runs (196 to 197 atoms): 217 to 421 s each on 16 vCPUs (AMD EPYC, Intel Xeon).", "r²SCAN single point in our DFT code (195 atoms): 144 s on 60 vCPUs (AMD EPYC)."]}